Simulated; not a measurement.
{"formula": "B", "space_group": "R-3m", "property": "point defect", "of": {"defect": "interstitial Cu"}, "method": {"name": "r²SCAN supercell at one k-point, searched from several starting structures in PBEsol, corrected for its size, and set against HSE06's band edges", "program": "VASP 6.6.1, with our DFT code for the band edges and the permittivity, and pydefect 0.10.1 for the correction", "known_error": "This sort of defect wasn't checked systematically, but donors' levels deeper than 0.1 eV were 0.4 eV from measured ones on average, and anion vacancies' 0.6 eV; formation energies were 0.5 eV off for Schottky and Frenkel pairs, nearly all in halides, and a like calculation of neutral oxygen vacancies was 0.8 eV off."}, "notes": ["Charges from +3 to −1 were calculated, in a supercell of 96 atoms whose images lie 9.8 Å apart. There, at one mean-value k-point, away from Γ, VASP relaxed eleven defect structures with PBEsol, and then, with r²SCAN, the best at each charge that the defect held. A relaxation stops, often at its first step in the second functional, once it is predicted to gain under 4 meV more in the first or 8 meV in the second, and that gain is counted. One that runs out of steps may have up to 50 meV left. The size correction (after Kumagai and Oba) uses a static permittivity of 7.4 to 10.1 by axis.", "Where Cu has a partly filled d or f shell, its levels are less sure, since r²SCAN misplaces such a shell.", "Only the nearest neighbours are listed, so longer bonds may be left out.", "The remaining notes are on the crystal's structure and ground state.", "The gap in r²SCAN is typically 20 to 30% too narrow, by our tests."], "caution": "Some of these results are doubtful; see the notes after them.", "structure": {"cell": {"a": 4.899, "c": 12.514}, "sites": [["B", "18h", 0.1185, 0.8815, 0.3914], ["B", "18h", 0.1371, 0.8629, 0.1424]], "relaxed_in": "r²SCAN", "starting_structure": "a measured one from the Crystallography Open Database"}, "values": {"host_band_gap_eV": 2.1, "stable_charges": [1, 0], "further_charges_may_be_stable": true, "transition_levels": [{"charges": "+1/0", "above_valence_band_eV": null, "below_conduction_band_eV": null}], "formation_energy_with_fermi_level_at_valence_band_top_eV": {"+1": 1.08, "0": null}, "formation_energy_with_fermi_level_in_mid_gap_eV": 2.13, "growth_for_these_energies": {"favours_the_defect": "most", "chemical_potentials_from_elements_at_0_K_eV": {"Cu": 0.0}, "in_equilibrium_with": ["elemental Cu"]}}, "ground_state": {"method": "r²SCAN", "program": "our DFT code", "energy_above_hull_meV_per_atom": 0, "magnetic_order": "none"}, "notes_on_the_results": {"notes": ["Aligned by the mean electrostatic potential, HSE06's valence-band top lies 0.36 eV below r²SCAN's, and its conduction-band bottom 0.14 eV above r²SCAN's, whose gap is 1.61 eV with the supercell's settings. Unless it is said below, a deep level stays put while those edges move, so its depth changes by that edge's shift.", "The level (+1/0) isn't settled: at a charge of 0, no state was found that holds its electron, but with a calculated band mass of 1.6 free-electron masses that would be bound too tightly for a hydrogen-like model. It isn't known whether the defect can turn negative.", "At a charge of +1, it has 12 B at 2.14 to 2.61 Å.", "These further numbers aren't settled. By r²SCAN's own states, at +1 and −1, (+1/−1) lies 0.06 eV below the conduction-band bottom. A carrier in a wide orbital is counted from its band edge there, and moves with it from r²SCAN to HSE06. The energy of so spread an electron depends on the cell. At its one k-point, the perfect crystal's lowest empty level lies 0.10 eV above the conduction-band bottom. With a calculated band mass of 1.6 free-electron masses, a hydrogen-like model would bind the electron at a charge of 0 by roughly 0.27 eV, though it doesn't hold for so tight an orbit.", "These numbers aren't settled, and are only for information. With the Fermi level at the valence-band top, the formation energy came out at 2.94 eV or less at a charge of 0. A bound isn't a run's energy, but that of the next charge with a weakly bound carrier added.", "With the Fermi level at the valence-band top, the formation energy is 5.17 eV at a charge of −1. By these runs that charge is never stable, and in a larger cell the defect may not keep it.", "The remaining notes are on the crystal's structure and ground state.", "Learned potentials relaxed some other structures of this formula and put them higher, and DFT didn't calculate them, so one may still be lower."]}, "run_times": {"this_property": ["Our DFT code, r²SCAN single point (12 atoms, 5×5×5 k-mesh): 3 s on 4 vCPUs (AMD EPYC).", "Our DFT code, HSE06 single point with band energies (12 atoms, 5×5×5 k-mesh, bands at 5 k-points): 15 s on 16 vCPUs (AMD EPYC).", "Our DFT code, r²SCAN single point with band energies (12 atoms, 6×6×6 k-mesh, bands at 4 k-points): 8 s on 4 vCPUs (Intel Xeon).", "Our DFT code, r²SCAN DFPT Γ-point phonons, permittivity and Born charges with their ground state (12 atoms, 6×6×6 k-mesh, 6×6×6 k-mesh for the density and further k-points of its own for the field's response): 7 s on 16 vCPUs (AMD EPYC).", "pydefect, finite-size charge corrections, 12 runs: 2 s each on 4 vCPUs, summing to 24 s.", "Its runs, timed or not, include those on the perfect crystal, and any on an element, but not those behind its hull of competing phases."]}}